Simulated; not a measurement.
{"formula": "CsAg5Te3", "space_group": "P4_2/mnm", "property": "relaxed structure and ground state", "method": {"name": "PBEsol", "program": "dft", "in_general": "The crystal is relaxed with density functional theory in a plane-wave PAW code, using PBEsol, a GGA functional, with spin. DFT starts from a learned potential's guess (PET-MAD or PET-OMat) where that lies near the starting structure, and from the starting structure too where the guess goes far. A few collinear magnetic orders are tried wherever a moment survives, and the relaxation keeps the starting symmetry unless such an order lowers it. All this is at 0 K, for perfectly ordered crystals, without zero-point energy, spin–orbit coupling, a Hubbard U or long-range dispersion forces."}, "structure": {"cell": {"a": 14.481, "c": 4.499}, "sites": [["Cs", "4f", 0.1115, 0.1115, 0], ["Ag", "4g", 0.18, 0.82, 0], ["Ag", "8i", 0.0151, 0.3983, 0], ["Ag", "8i", 0.2111, 0.4171, 0], ["Te", "4f", 0.4001, 0.4001, 0], ["Te", "8i", 0.1761, 0.6163, 0]], "relaxed_in": "PBEsol", "starting_structure": "a measured one from the Crystallography Open Database", "before_relaxation": {"space_group": "P4_2/mnm", "cell": {"a": 14.672, "c": 4.601}, "sites": [["Cs", "4f", 0.1133, 0.1133, 0], ["Ag", "4g", 0.1762, 0.8238, 0], ["Ag", "8i", 0.0177, 0.3955, 0], ["Ag", "8i", 0.2142, 0.4184, 0], ["Te", "4f", 0.4003, 0.4003, 0], ["Te", "8i", 0.1721, 0.6154, 0]]}}, "values": {"volume_Å3_per_atom": 26.21, "density_g_per_cm3": 7.43, "formation_energy_eV_per_atom": -0.27, "band_gap_eV": 0.0, "magnetic_order": "none"}, "measured": ["Measured at an unlisted temperature: a = 14.672 Å and c = 4.601 Å (Li et al., Journal of Alloys and Compounds, 1995; COD 1509919). The relaxed volume is 4.8% smaller. In the measured cell, the relaxed fractional coordinates put every atom within 0.08 Å of its measured place."], "notes_on_the_results": {"notes": ["Relaxed CsAg₅Te₃: space group P4_2/mnm, 36 atoms in the primitive cell, 26.21 Å³ per atom, 7.43 g/cm³", "Neighbours: Cs has 8 Te (4 at 3.80 and 4 at 3.81 Å) [CsTe₈ cube]. Ag1 has 4 Te (2 at 2.78 and 2 at 2.95 Å) and 4 Ag at 3.09 Å [AgTe₄ tetrahedron, angles 92 to 114°]. Ag2 has 3 Te (1 at 2.78 and 2 at 2.89 Å) and 8 Ag at 2.85 to 3.10 Å. Ag3 has 4 Te (1 at 2.75, 1 at 2.93 and 2 at 2.96 Å) and 5 Ag (1 at 2.85, 2 at 3.09 and 2 at 3.10 Å) [AgTe₄ tetrahedron, angles 99 to 115°]. Te1 has 4 Ag (2 at 2.75 and 2 at 2.78 Å) and 4 Cs at 3.80 Å [TeAg₄Cs₄ square antiprism]. Te2 has 7 Ag at 2.78 to 2.96 Å and 2 Cs at 3.81 Å.", "Formation energy: −0.270 eV per atom, from bcc Cs (space group Im-3m), fcc Ag (space group Fm-3m) and trigonal Te (space group P3_121).", "Magnetism: no moments. No lower state came from starting with parallel spins.", "Band gap (PBEsol): none, or under 0.05 eV, as the valence and conduction bands touch or nearly do. The density of states at the Fermi level, averaged over about 0.1 eV, is 0.04 per eV per atom."]}, "run_times": {"this_calculation": ["The learned potential PET-MAD, first guess at the structure, which DFT may not use (36 atoms): 12 s on 4 vCPUs (AMD EPYC).", "PBEsol single point, 2 runs (36 atoms): 39 s (32 k-points, light settings) and 1.8 min (12 k-points, spin-polarised) on 4 vCPUs (AMD EPYC).", "PBEsol single point, 3 runs (36 atoms): from 23 s (32 k-points, spin-polarised, light settings) to 39 s (108 k-points) on 16 vCPUs, summing to 1.7 min.", "PBEsol relaxation (36 atoms, 40 k-points, 5 steps): 68 s on 16 vCPUs (AMD EPYC).", "PBEsol single point with band energies, 3 runs (36 atoms, 81 k-points): from 28 s (bands at 18 k-points) to 45 s (bands at 43 k-points) on 16 vCPUs (AMD EPYC), summing to 1.7 min.", "Together these used 83 vCPU-minutes."]}}